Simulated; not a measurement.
{"formula": "BaIn2ThCl8", "space_group": "Pmmm", "property": "refractive index and optical absorption", "method": {"name": "r²SCAN+rVV10 by independent particles, moved to HSE06's gap, without excitons, local fields, phonons or spin–orbit coupling", "program": "dft", "known_error": "In our tests on 54 crystals with direct gaps over 1.2 eV, it missed the refractive index measured below the gap by 3% on average, while Abbe numbers were about a quarter too high, and absorption near the edge was often only half the measured."}, "notes": ["The onsets share the error of HSE06's gap. In our tests on 31 oxides and halides of Zn, Cd, Ga, In, Ge, Sn or Sb, HSE06's gap was nearly always narrower than the measured one, by 0.55 eV on average.", "Coordinates of k are in the reciprocal axes of the conventional cell.", "The remaining notes are on the crystal's structure and ground state.", "The gap of a halide in r²SCAN+rVV10 is typically 25 to 35% too narrow, by our tests."], "values": {"refractive_index_at_long_wavelengths": 1.94, "electronic_permittivity": 3.76, "refractive_index_at_589_nm": 2.0, "refractive_index_at_589_nm_by_polarisation": {"along a": 1.98, "along b": 2.05, "along c": 1.99}, "birefringence_at_long_wavelengths": 0.055, "birefringence_at_589_nm": 0.069, "abbe_number": 19, "onset_of_direct_absorption_at_1_per_μm_eV": 3.64, "onset_above_band_gap_eV": 0.07, "onset_of_direct_absorption_at_10_per_μm_eV": 3.85, "direct_absorption_at_589_nm_per_μm": 0, "efficiency_of_an_ideal_solar_cell_0.5_μm_thick_by_direct_absorption_percent": 0.8}, "structure": {"cell": {"a": 4.908, "b": 7.512, "c": 9.9}, "sites": [["Ba", "1a", 0, 0, 0], ["In", "2t", 0.5, 0.5, 0.2416], ["Th", "1c", 0, 0, 0.5], ["Cl", "2o", 0.5, 0.2521, 0], ["Cl", "2p", 0.5, 0.207, 0.5], ["Cl", "4u", 0, 0.223, 0.2771]], "relaxed_in": "r²SCAN+rVV10", "starting_structure": "a calculated one from the Alexandria database"}, "ground_state": {"method": "r²SCAN+rVV10", "program": "dft", "energy_above_hull_meV_per_atom": 62, "magnetic_order": "none"}, "notes_on_the_results": {"notes": ["Every transition is moved up by 0.82 eV, which makes the least direct gap 3.57 eV, as in HSE06. That is also its band gap.", "The transition across r²SCAN+rVV10's least direct gap, at the zone-boundary point k = (0.5, 0.5, 0), is forbidden or nearly so: its Kane energy 2|p|²/m is under 0.01 eV. The first transition at that point whose mean Kane energy is 1 eV or more lies 0.86 eV higher.", "Some polarisation reaches 1 per μm at 3.59 eV, and at 3.80 eV all of them do, a spread of 0.21 eV. By axis, it is first reached at 3.59 eV along a, 3.71 eV along b and 3.80 eV along c.", "Up to 11 eV, the mean ε₂, smoothed by 0.1 eV, has peaks of 2.7 at 4.5 eV, 4.2 at 6.1 eV, 4.3 at 7.7 eV and 4.0 at 10.1 eV."]}, "run_times": {"this_property": ["HSE06 single point with band energies (12 atoms, 45 k-points, bands at 7 k-points): 26 s on 16 vCPUs (Intel Xeon).", "r²SCAN+rVV10 single point with independent-particle optics (12 atoms, 48 k-points, 24-point k-mesh for the optics, 133 bands, k·p interpolation between the k-points): 1.8 min on 4 vCPUs (Intel Xeon).", "r²SCAN+rVV10 single point with independent-particle optics (12 atoms, 48 k-points, 1 k-point for the optics, 44 empty bands): 53 s on 4 vCPUs (Intel Xeon).", "Together these used 18 vCPU-minutes."]}}